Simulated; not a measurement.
{"formula": "Y2Ni3P4", "space_group": "P-4m2", "property": "optical response and colour of a metal", "method": {"name": "r²SCAN", "program": "dft", "known_error": "In our tests on 21 metals, its reflectance near 633 nm missed the measured one by 4 percentage points in the median, but by 19 to 28 in copper, TiN and AuAl₂, and in an earlier test by 38 in VN."}, "notes": ["The spectrum is that of independent particles, without local fields or spin–orbit coupling. The free electrons' damping isn't calculated, but taken as 0.1 eV. The transitions between bands are smeared by 0.1 eV, and their lifetimes, which would smooth peaks and dips, are left out.", "A reflectance is a flat surface's at normal incidence, and the colour is that of its mirror reflection in daylight. They and ε are means over polarisations. The film is free-standing and has that mean ε, and the sunlight is AM1.5G. The sphere is far smaller than the wavelength, and a value for a range is a mean over photon energy.", "The lowest plasmon is taken as the first energy at which ε₁ rises through zero with an ε₂ under 2, or under 5 if that zero is sharp. The strongest peak of energy loss can lie far higher. Over 8 eV ε₁ often grazes zero, so the plasmon can be many eV wide, and another zero could have counted. Its energy hasn't been tested against measurement."], "values": {"unscreened_plasma_energy_of_free_electrons_eV": 3.5, "least_unscreened_plasma_energy_over_polarisations_eV": 2.81, "polarisation_of_plasmon_and_onset": "across c", "lowest_plasmon_eV": 18.6, "interband_onset_eV": null, "reflectance_percent": {"450 nm": 43, "550 nm": 43, "633 nm": 46, "650 nm": 46}, "permittivity_at_633_nm": {"ε1": 2.4, "ε2": 14}, "interband_ε2": {"0.5 eV": 24, "0.75 eV": 25, "1 eV": 26, "1.25 eV": 24, "1.5 eV": 18, "2 eV": 14, "3 eV": 13, "5 eV": 8.5}, "colour_CIELAB": {"L*": 72, "a*": 2, "b*": 1, "C*": 2}, "sunlight_absorbed_by_an_opaque_piece_percent": 50, "daylight_through_a_10_nm_film_percent": 33, "width_of_hyperbolic_range_eV": 0.0, "absorption_of_a_small_sphere_in_water_um2_per_um3": {"400 to 700 nm": 15, "700 to 1350 nm": 7.0}, "mean_interband_ε2_from_800_to_2500_nm": 24}, "structure": {"cell": {"a": 3.85, "c": 9.174}, "sites": [["Y", "2g", 0, 0.5, 0.2618], ["Ni", "1a", 0, 0, 0], ["Ni", "1b", 0.5, 0.5, 0], ["Ni", "1c", 0.5, 0.5, 0.5], ["P", "2g", 0, 0.5, 0.623], ["P", "2g", 0, 0.5, 0.8727]], "relaxed_in": "r²SCAN", "starting_structure": "a guess, made by putting other elements into another crystal's structure, and relaxing or resizing it with learned potentials"}, "ground_state": {"method": "r²SCAN", "program": "dft", "energy_above_hull_meV_per_atom": 2, "magnetic_order": "none"}, "notes_on_the_results": {"notes": ["The free electrons' plasma energy is 3.50 eV (3.8 across c and 2.8 along c). The plasmon is given for light polarised across c, where the crystal conducts best. That polarisation's ε₁ first rises through zero at 1.39 eV, but with an ε₂ of 14 that is too damped to count as a plasmon. The lowest zero that is sharp, or has little loss, is the plasmon at 18.60 eV.", "Up to 8 eV, the mean ε₂ of the transitions between bands has a local peak of 10 at 6.8 eV. For light polarised across c, the ε₂ of the transitions between bands is already over 1 at 0.3 eV, the lowest energy that is looked at, so no onset is given. A clear window, in which it stays under 1 just above the plasmon, is looked for only where the plasmon lies under 5 eV.", "At 633 nm, by axis, ε is 5.5 + 12i across c and −3.8 + 20i along c. Depending on the polarisation, it reflects 40% across c and 57% along c, a contrast of 18 points by the unrounded values.", "The absorption of a small sphere of it in water has no strong, clear peak between 0.5 and 5 eV, but rises to 46 μm² per μm³ by 5 eV. The sphere's plasmon needs ε₁ near −3.5 and a small ε₂.", "From 1.48 eV to 2.38 eV, ε₁ is negative for one polarisation and positive for another, and that is the widest of several such stretches. But to count as hyperbolic it has to be larger in size than ε₂ in both, and no such range is 0.05 eV wide. Within that stretch it comes nearest at 1.96 eV, where ε is 5.5 + 12i across c and −3.8 + 20i along c."]}, "run_times": {"this_property": ["r²SCAN single point with independent-particle optics (9 atoms, 432 k-points, 116 bands, k·p interpolation between the k-points): 86 s on 4 vCPUs (AMD EPYC)."]}}